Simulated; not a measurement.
{"formula": "Rb3Pu(AsO4)2", "space_group": "C2/m", "property": "band gap", "method": {"name": "HSE06, without phonons or spin–orbit coupling", "program": "dft", "known_error": "We have no test on such magnets, and in our tests on four magnetic dioxides of actinides HSE06 missed the measured gap by 0.3 eV on average."}, "notes": ["Whether the gap is direct is judged in the zone of the magnetic cell, which is twice as large as the crystal's primitive cell and folds its bands.", "Spin–orbit coupling, which is left out, splits a partly filled f shell, and may change this gap markedly.", "The remaining notes are on the crystal's structure and ground state.", "A partly filled 5f shell has several states in r²SCAN, and a calculation can end in one that is up to 0.1 eV per atom above the lowest, with another gap and another ranking of the magnetic orders. An order of the 5f electrons can distort a crystal far more here than it really does: in our tests it strained a cubic one by 3.5%.", "r²SCAN puts the filled 5f levels of plutonium too high and the empty ones too low, so the real gap may be much wider than r²SCAN's, as it was by 1.5 to 2 eV in our tests of three dioxides.", "r²SCAN can choose the wrong magnetic order, or give one to a crystal that really has none."], "caution": "The crystal's structure or ground state is in some doubt; see the notes after the results.", "structure": {"cell": {"a": 10.158, "b": 5.977, "c": 8.339, "beta": 90.44}, "sites": [["Rb", "2a", 0, 0, 0], ["Rb", "4i", 0.31, 0, 0.2372], ["Pu", "2c", 0, 0, 0.5], ["As", "4i", 0.3462, 0, 0.722], ["O", "4i", 0.2207, 0, 0.5869], ["O", "4i", 0.2861, 0, 0.907], ["O", "8j", 0.0571, 0.2693, 0.306]], "relaxed_in": "r²SCAN", "starting_structure": "a calculated one from the Alexandria database"}, "values": {"band_gap_eV": 3.32, "gap_type": "direct", "least_direct_gap_eV": 3.32, "band_gap_with_spin_orbit_eV": null}, "ground_state": {"method": "r²SCAN", "program": "dft", "energy_above_hull_meV_per_atom": 27, "band_gap_eV": 1.25, "band_gap_with_spin_orbit_eV": 1.09, "magnetic_order": "antiferromagnetic", "kind_of_order_is_decided_in_this_method": false}, "notes_on_the_results": {"notes": ["HSE06 with spin–orbit coupling isn't set up here for magnets. The change that the coupling makes in r²SCAN would leave a gap of 3.16 eV, but what it does to this partly filled shell there needn't hold in HSE06.", "The remaining notes are on the crystal's structure and ground state.", "The crystal's relaxation began in space group P-3m1 with 14 atoms in the primitive cell, and didn't keep that symmetry.", "The ground state's moments on plutonium are the spins alone, without the orbital moments that spin–orbit coupling brings. The real moments on plutonium, and their order, may be quite different, or they may vanish.", "The magnetic order is undecided, since a start with parallel spins from this structure ends lower.", "Against the structure on which the magnetic orders were first compared, the lowest one's relaxation strains the crystal by up to 4.0% and shifts atoms by up to 0.68 Å.", "Relaxed from the crystal's structure, a start with parallel spins ends as low or lower, so the magnetic order is in doubt."]}, "run_times": {"this_property": ["HSE06 single point with band energies, 2 runs (28 atoms, 12 k-points, bands at 4 k-points, spin-polarised): 15 to 36 min each on 16 vCPUs (Intel Xeon).", "PBEsol+U single point, 2 runs (28 atoms, 6 k-points, spin-polarised): 30 to 55 s each on 4 vCPUs (Intel Xeon).", "PBEsol+U search for the lowest filling of the orbitals (28 atoms, 6 k-points, spin-polarised, light settings): 1.9 min on 4 vCPUs (Intel Xeon).", "Together these used 14 vCPU-hours."]}}